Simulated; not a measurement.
{"fragment": "Mo(C6H6)2", "formula": "MoC12H12", "covered_by": "N(CH3)2*, 6 in the cell, or 3.6 a nm²", "abbreviations": {"C6H6": "benzene, C6H6"}, "face": "tetragonal MoSi₂(112)", "about": "Part of a network of reactions for the thermal atomic layer deposition of MoSi2 on itself. The slab was cut from the crystal at rev-vdW-DF2's lattice (a = 3.215, c = 7.867 Å), and is 8.3 Å thick, with its lowest 57% of atoms held and Si outermost. In rev-vdW-DF2 it had the lowest surface energy of 19 endings of 9 low-index faces that aren't polar, each in its smallest cell, at chemical potentials midway between those of the film's equilibria with its two neighbouring solids. In rev-vdW-DF2's tests of this slab with Cl, CO and an adatom, a finer k-mesh than the energies' moved an energy of adsorption by up to 0.02 eV (1.8%), a wider cell (where the site was the same) by 0.03 eV (2.3%), and more held layers by 0.09 eV (7.4%), where the percentages are of those energies' mean size. Its outer atoms shift off their symmetric places, in patterns that lie within 0.02 eV a cell of one another. The film is taken to be this form of the crystal, though it may grow in another, or be amorphous.", "method": "Plane-wave PAW DFT in our DFT code. rev-vdW-DF2 made the structures and vibrations, from starts that learned potentials proposed, and r²SCAN+rVV10, optB88-vdW and RPBE are single points on those structures. optB88-vdW is close kin to rev-vdW-DF2, so their agreement shows little. RPBE has no dispersion, so it binds large fragments too weakly, to the slab and to each other. A star marks what is adsorbed. Energies are electronic, with no zero-point energy unless they say so. PET-MAD ran with D3 dispersion. The slab is Mo32Si80, with its lowest 64 atoms held, in a cell of 1.65 nm² by 30 Å, with a dipole correction. Its k-mesh is 2×2 shifted for structures and 2×2 shifted for energies, which are extrapolated from a Gaussian smearing of 0.2 eV. Each energy had a search for lower electronic states. rev-vdW-DF2's also tested for a magnet, and the other methods have spin only where it found one. In a bond or a structure the slab's atoms are marked (s) and the layer's (l), and z is from the slab's highest atom under the layer alone. Atoms count as bonded within 1.22 times the sum of their covalent radii plus 0.1 Å, and hollows of different stacking aren't told apart. Wavenumbers are with the slab held still, so by the reduced mass the stretch of a bond to one of its atoms is too low, by up to about half where that atom is much the lighter. The layer is held still too, so the stretch of a heavy atom's bond to one of its light atoms can be several times too low. The layer's copies are spectators, and whatever the equation names is added to them. Every structure has that same count, which stay whole on the slab but are arranged anew, and its energy is taken against the layer alone, as its own search arranged it, which needn't be the lowest way. What is added can squeeze the spectators into the rest of a small cell, which can cost more than on a wide face at this coverage. Only a metal atom that is added, bare or in a complex, may bond to spectators, and not if one of its ligands is their like. Any other bond to one counts as another species, and so as another step. Whether such a layer would form, or last at a process's temperature, isn't tested here.", "the_layer_alone_in_rev-vdW-DF2": {"copies_by_their_bonds": {"N to 1 Si": 6}}, "known_errors": ["Against 9 binding energies of H, O and small molecules on Ru, Rh and Ir, derived from measurements, the mean absolute error was 0.33 eV (29% of the mean size) in rev-vdW-DF2, 0.49 (43%) in r²SCAN+rVV10, 0.33 (29%) in optB88-vdW and 0.29 (25%) in RPBE. In rev-vdW-DF2, all of them were too strong. RPBE's error is mostly that of NH₃ and two alkanes, which it binds too weakly or not at all. In rev-vdW-DF2, 7 differences between them of over 0.2 eV (0.61 on average) were 25% off, and 100% had the right sign. So rev-vdW-DF2 missed our pass mark (0.2 eV and 25%, with differences under 50% off and 85% right in sign). Trends between faces are barely tested. No measured case had a halogen, a precursor or a large ligand, or was on Mo or a compound.", "In all 26 whole reactions that were checked against tabulated enthalpies (of metal halides, carbonyls and RuO₄), all four methods put the way from the gaseous precursor to the film too far uphill, by a mean 1.6 to 1.9 eV a molecule (47% to 57% of the mean size). Their spread doesn't show this error, and how it's shared among the steps is unknown.", "That check is of clean faces. Among spectators only two values were checked, water's binding among O on Ru and CO's barrier to burning among O on Rh (with 0.44 of a layer, against the measured 0.5), and the mean absolute error was 0.18 eV (20% of the mean size) in rev-vdW-DF2, 0.33 (37%) in r²SCAN+rVV10, 0.18 (21%) in optB88-vdW and 0.27 (30%) in RPBE. These are too few for a pass.", "A lower arrangement may exist. A fragment that is no step's reactant has seldom had such a start.", "Of 161 random states and tops on covered faces, a search twice as long from another seed found one lower by over 0.1 eV for 29 (18%), by 1.12 eV at most, and only a higher one for 25. It found one for 1 of the 2 that had none.", "In 14 random cases with no spin in the narrower cells, VASP's r²SCAN+rVV10 gave the saddles' heights over their two ends within 0.008 eV of this program's on average (1.0% of their mean size), and 0.04 eV at worst."], "search": "The learned potential PET-MAD relaxed 56 starts, and then 32 changes to the lowest. The starts brought the free molecule down onto the layer or into a hole in it, or took its poses from the clean face, so a lower form may lie behind a barrier. One more had DFT's state on the clean face, held while the spectators settled. Another learned potential relaxed the lowest again. DFT relaxed 5 of the proposed structures.", "reaction": "Mo(C6H6)2(g) → Mo(C6H6)2*", "its_energy_eV": {"covered": {"rev-vdW-DF2": -0.71, "r²SCAN+rVV10": -0.85, "optB88-vdW": -0.94, "RPBE": 0.69, "range": "1.63 eV, 204% of their mean size (0.23 eV without RPBE)", "signs": "differ, but only by RPBE's"}, "clean": {"rev-vdW-DF2": -1.04, "r²SCAN+rVV10": -1.11, "optB88-vdW": -1.15, "RPBE": 0.18}}, "rise_from_the_clean_face_eV": {"rev-vdW-DF2": 0.33, "r²SCAN+rVV10": 0.27, "optB88-vdW": 0.21, "RPBE": 0.52, "range": "0.31 eV, 93% of their mean size (0.12 eV without RPBE)", "signs": "agree"}, "in_rev-vdW-DF2": {"bonded": "it lies clear of the slab", "bonded_on_the_clean_face": "no bond to the slab", "bonds_to_the_slab_Å": "none, and the nearest contact is 3.11 Å", "own_bonds_Å": {"Mo1–C2": 2.27, "Mo1–C4": 2.27, "C2–C4": 1.42, "Mo1–C6": 2.28, "C4–C6": 1.42, "Mo1–C8": 2.29, "C6–C8": 1.42, "Mo1–C10": 2.31, "C8–C10": 1.42, "Mo1–C12": 2.29, "C2–C12": 1.42, "C10–C12": 1.42, "Mo1–C14": 2.29, "Mo1–C16": 2.28, "C14–C16": 1.42, "Mo1–C18": 2.27, "C16–C18": 1.42, "Mo1–C20": 2.27, "C18–C20": 1.42, "Mo1–C22": 2.27, "C20–C22": 1.42, "Mo1–C24": 2.28, "C14–C24": 1.42, "C22–C24": 1.42}, "bader_charge_e": 0.16, "bader_charges_e": {"Mo1": 1.03, "C2": -0.11, "C4": -0.11, "C6": -0.11, "C8": -0.12, "C10": -0.11, "C12": -0.11, "C14": -0.12, "C16": -0.11, "C18": -0.11, "C20": -0.11, "C22": -0.11, "C24": -0.11}, "work_function_eV": {"the_layer_alone": 3.75, "with_it": 3.34}, "wavenumbers_cm-1": "23 35 38 46 58 64 72 124 126 282 343 347 357 361 367 419 421 452 453 586 587 611 617 617 624 770 770 822 823 826 831 847 849 893 895 901 905 961 963 986 987 988 990 991 993 1105 1108 1120 1122 1124 1126 1305 1309 1368 1387 1411 1412 1415 1415 1442 1443 1492 1492 3047 3052 3062 3067 3067 3074 3074 3077 3078 3083 3084 3096", "to_the_nearest_spectators_Å": ["H25–H(l) 2.36", "H13–H(l) 2.37", "C2–H(l) 2.68"], "structure_Å": "Mo1 0.00 0.00 5.15; C2 2.16 0.22 4.48; H3 3.04 -0.25 4.93; C4 1.71 1.48 4.95; H5 2.24 1.99 5.75; C6 0.55 2.07 4.37; H7 0.19 3.04 4.73; C8 -0.15 1.40 3.34; H9 -1.05 1.84 2.90; C10 0.31 0.14 2.86; H11 -0.23 -0.38 2.06; C12 1.47 -0.45 3.44; H13 1.82 -1.42 3.09; C14 -1.73 -1.47 5.44; H15 -2.30 -2.00 4.68; C16 -0.54 -2.06 5.97; H17 -0.21 -3.03 5.62; C18 0.22 -1.36 6.95; H19 1.13 -1.80 7.35; C20 -0.21 -0.08 7.40; H21 0.39 0.47 8.14; C22 -1.39 0.51 6.87; H23 -1.70 1.50 7.20; C24 -2.15 -0.19 5.89; H25 -3.04 0.27 5.47; H(l) -4.29 0.09 3.48; H(l) 0.77 -3.14 1.82; H(l) 4.20 1.47 3.28"}, "run_times": ["a search for a fragment's layers with the learned potential PET-MAD (229 atoms): 10,271 s on 16 vCPUs (AMD EPYC).", "anneals by molecular dynamics, and relaxations with a learned potential, and not DFT (166 atoms): 111 s on one shared H100.", "relaxations with a learned potential, and not DFT, 2 runs (166 to 191 atoms): 2 s each on one shared H100.", "rev-vdW-DF2 relaxation of a slab in our DFT code, 9 runs (166 to 191 atoms): 361 to 3,568 s each on 16 vCPUs (AMD EPYC, Intel Xeon).", "rev-vdW-DF2 single point on a slab in our DFT code, with a search for lower electronic states, 4 runs (166 to 191 atoms): 74 to 551 s each on 16 vCPUs (AMD EPYC, Intel Xeon).", "a search for a fragment's poses with the learned potential PET-MAD (137 atoms): 1,403 s on 16 vCPUs (AMD EPYC).", "a search for a fragment's poses among spectators with the learned potential PET-MAD (191 atoms): 1,161 s on 16 vCPUs (Intel Xeon).", "a search for spectators' places around a held fragment with the learned potential PET-MAD (191 atoms): 442 s on 16 vCPUs (AMD EPYC).", "r²SCAN+rVV10 single point on a slab in our DFT code, with a search for lower electronic states, 2 runs (166 to 191 atoms): 207 to 456 s each on 16 vCPUs (AMD EPYC, Intel Xeon).", "optB88-vdW single point on a slab in our DFT code, with a search for lower electronic states, 2 runs (166 to 191 atoms): 60 to 108 s each on 16 vCPUs (AMD EPYC).", "RPBE single point on a slab in our DFT code, with a search for lower electronic states, 2 runs (166 to 191 atoms): 46 to 54 s each on 16 vCPUs (AMD EPYC).", "rev-vdW-DF2 force constants of an adsorbate by finite differences in our DFT code, 5 runs (191 atoms): 817 to 3,058 s each on 16 vCPUs (AMD EPYC, Intel Xeon)."]}